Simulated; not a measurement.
{"formula": "Y3GeSe2", "space_group": "P-3m1", "property": "optical response and colour of a metal", "method": {"name": "r²SCAN", "program": "dft", "known_error": "In our tests on 21 metals, its reflectance near 633 nm missed the measured one by 4 percentage points in the median, but by 19 to 28 in copper, TiN and AuAl₂, and in an earlier test by 38 in VN."}, "notes": ["The spectrum is that of independent particles, without local fields or spin–orbit coupling. The free electrons' damping isn't calculated, but taken as 0.1 eV. The transitions between bands are smeared by 0.1 eV, and their lifetimes, which would smooth peaks and dips, are left out.", "A reflectance is a flat surface's at normal incidence, and the colour is that of its mirror reflection in daylight. They and ε are means over polarisations. The film is free-standing and has that mean ε, and the sunlight is AM1.5G. The sphere is far smaller than the wavelength, and a value for a range is a mean over photon energy.", "The lowest plasmon is taken as the first energy at which ε₁ rises through zero with an ε₂ under 2, or under 5 if that zero is sharp. The strongest peak of energy loss can lie far higher. Over 8 eV ε₁ often grazes zero, so the plasmon can be many eV wide, and another zero could have counted. Its energy hasn't been tested against measurement."], "structure": {"cell": {"a": 4.121, "c": 10.105}, "sites": [["Y", "1a", 0, 0, 0], ["Y", "2d", "1/3", "2/3", 0.3458], ["Ge", "1b", 0, 0, 0.5], ["Se", "2d", "1/3", "2/3", 0.8366]], "relaxed_in": "r²SCAN", "starting_structure": "a guess, made by putting other elements into another crystal's structure, and relaxing or resizing it with learned potentials"}, "values": {"unscreened_plasma_energy_of_free_electrons_eV": 3.94, "least_unscreened_plasma_energy_over_polarisations_eV": 3.8, "polarisation_of_plasmon_and_onset": "none, as they are those of the mean ε", "lowest_plasmon_eV": 16.1, "interband_onset_eV": null, "reflectance_percent": {"450 nm": 32, "550 nm": 33, "633 nm": 34, "650 nm": 33}, "permittivity_at_633_nm": {"ε1": 5.4, "ε2": 8.7}, "interband_ε2": {"0.5 eV": 3.5, "0.75 eV": 1.8, "1 eV": 4.9, "1.25 eV": 5.9, "1.5 eV": 5.6, "2 eV": 8.5, "3 eV": 7.4, "5 eV": 6.4}, "colour_CIELAB": {"L*": 64, "a*": 0, "b*": 2, "C*": 2}, "sunlight_absorbed_by_an_opaque_piece_percent": 61, "daylight_through_a_10_nm_film_percent": 45, "width_of_hyperbolic_range_eV": 0.0, "absorption_of_a_small_sphere_in_water_um2_per_um3": {"400 to 700 nm": 17, "700 to 1350 nm": 13}, "mean_interband_ε2_from_800_to_2500_nm": 4.2}, "ground_state": {"method": "r²SCAN", "program": "dft", "energy_above_hull_meV_per_atom": 54, "magnetic_order": "none"}, "notes_on_the_results": {"notes": ["The free electrons' plasma energy is 3.94 eV (4.0 across c and 3.8 along c). The mean ε₁ first rises through zero at 1.17 eV, but with an ε₂ of 7.0 that is too damped to count as a plasmon. The lowest zero that is sharp, or has little loss, is the plasmon at 16.10 eV.", "Up to 8 eV, the mean ε₂ of the transitions between bands has local peaks of 8.4 at 2.1 eV, 7.5 at 4.2 eV and 8.2 at 6.5 eV. It is already over 1 at 0.3 eV, the lowest energy that is looked at, so no onset is given. A clear window, in which it stays under 1 just above the plasmon, is looked for only where the plasmon lies under 5 eV.", "Between 0.5 and 5 eV, a small sphere of it in water absorbs with its most prominent peak at 1.02 eV, where its cross-section for each volume is 18 μm² per μm³ and ε is −4.0 + 3.7i for the polarisation that absorbs most. By 5 eV that cross-section has risen further, to 35. The sphere's plasmon needs ε₁ near −3.5 and a small ε₂.", "From 7.35 eV to 7.61 eV, ε₁ is negative for one polarisation and positive for another, and that is the widest of several such stretches. But to count as hyperbolic it has to be larger in size than ε₂ in both, and no such range is 0.05 eV wide. Within that stretch it comes nearest at 7.48 eV, where ε is −2.8 + 5.8i across c and 0.38 + 5.9i along c.", "The remaining notes are on the crystal's structure and ground state.", "The crystal lies 54 meV per atom above another structure of this formula, one from OQMD in space group Immm."]}, "run_times": {"this_property": ["r²SCAN single point with independent-particle optics (6 atoms, 540 k-points, 97 bands, k·p interpolation between the k-points): 38 s on 4 vCPUs (Intel Xeon)."]}}